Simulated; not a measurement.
{"film": "amorphous InGaZnO₄", "defect": "an oxygen vacancy", "method": "Plane-wave PAW DFT in VASP 6.6.1, with the potentials In_d, Ga_d_GW, Zn, O and H, at 450 eV, in a periodic amorphous cell of about 72 metal atoms, made self-consistent at the one k-point (¼, ¼, ¼). Each run begins with a rough one in PBEsol, which in a charged cell gives a BRMIX warning, as it starts from neutral atoms. Every run is a single point at a structure that r²SCAN relaxed in our DFT code, in a cell that a learned potential had quenched. A defect's structure is a minimum from a search about one site. It needn't be the lowest there, nor its charge the stable one. The cell has one defect for about 100 O, and a uniform background cancels any charge. Its O are matched to the perfect film's by the least movement, which also names any vacant site, and a distance from the defect is from the nearest of that site and its H. r²SCAN and LAK are meta-GGAs, and HSE06 is a screened hybrid. A shift is a core electron's binding energy, as XPS sees it, less its element's mean in the perfect cell. An initial-state shift has no hole, and is that of the depth of r²SCAN's 1s level, for the metals too. A shift with the hole comes from the cost in total energy of taking an electron from one atom's O 1s, In 3d, Ga 2p or Zn 2p shell and out of the cell, while the valence electrons relax, without spin, and the atoms and the other core electrons are held. That cost less the 1s level's depth is set against its mean over eight O, or two atoms of that metal, drawn at random from the perfect cell, and the difference is added to the initial-state shift. A defect's cell is aligned with the perfect one on the levels of the half of the atoms that lie furthest from the defect. The atoms described are any hydroxyl's O, the nearest metal to any H on metal and, where electrons are trapped, the nearby metal or pair of metals whose spheres gain most s electrons in r²SCAN. Beside an H, those must also match the metals that hold the electrons in our DFT code. If that leaves no O or no metal, the most changed one is added, which is that within 4 Å whose 1s level the defect moves most, up or down. In, Ga and Zn count as bonded to O within 2.65, 2.35 and 2.5 Å, and to H within 2.45, 2.2 and 2.25, and H to O within 1.3.", "film's_making": "The film is modelled by 8 cubic, periodic and stoichiometric cells of 168 atoms, with no surface and no hydrogen of their own. A learned potential cooled each from a melt, at 10 K/ps from 1,900 to 700 K, at no pressure. r²SCAN relaxed the cells to zero pressure, though a cube keeps a shear stress of about 1 GPa, and aged them: it put a vacancy (neutral, and +2) or a proton at each O, or a hydride beside each metal atom, relaxed, undid that and relaxed again, and kept any form that was over 0.04 eV lower with no O–O or metal–metal bond. A wider search can still find lower ones. A sputtered or ALD film isn't made so, and its structure may differ.", "known_errors": "An initial-state shift can have the wrong sign beside a defect: in our first 450 or so defects, r²SCAN's hole added 0.4 to 1.0 eV at a hydroxyl, and took 0.3 to 1.0 eV from a metal with trapped electrons, 0.2 ± 0.1 from a hydride's metal and 0.1 ± 0.2 from an O beside a vacancy. Beside a charged defect that was alone, with no free carriers, the shifts would be roughly 0.2 eV higher for each positive charge and lower for each negative one, which can be 100% of them, and that isn't added. The few drawn atoms leave the zero of the shifts with a hole unsure by about 0.04 eV, or 8% of a shift of 0.5 eV. In five defects' cells, a cutoff of 600 eV or four k-points moved r²SCAN's shifts by at most 0.01 eV, or 2% of their mean size. Between gases, such shifts were within about 5% of those of PySCF with all electrons, though each metal had only two or three gases. No larger cell was tried, and no second code has repeated a film.", "lab_check": "Against hydroxyls' measured O 1s shifts in eight crystalline hydroxides and oxyhydroxides, r²SCAN's were 14% (0.16 eV) off on average, mostly too small, which passes our bar of 25%. LAK's and HSE06's were 12% off. In amorphous InGaZnO₄, ZnGa₂O₄ and ZnAl₂O₄, seven separations of O 1s from a metal's line, less the same in that metal's own oxide, were 92% (0.23 eV) off in r²SCAN, which misses that bar, though the sources themselves scatter by 0.1 to 0.3 eV. The shifts of metal–metal bonds in GaSe and InSe had the right sign and were 33% too small, but are too few for a test. No shift at a vacancy or a hydride was checked.", "series": "XPS shifts: oxygen vacancies in amorphous InGaZnO₄", "cell": {"name": "cell 8, site 111", "atoms_with_no_defect": "In24 Ga24 Zn24 O96", "side_Å": 12.92, "film's_density_g/cm³": 5.84}, "charge": "+2", "metals_about_the_vacant_site_in_the_perfect_film": "In2Zn2", "atoms_within_4_Å_of_the_defect_or_described_below,_by_their_numbers_in_this_cell,_xyz_in_Å": "the vacant site: 0.00 0.00 0.00; O 157: -0.62 -1.90 0.66; Zn 51: 2.08 -0.68 -0.10; In 5: 0.15 2.34 0.35; In 19: -1.99 -0.45 1.31; O 79: -1.56 1.60 1.39; O 110: -1.30 2.04 -1.27; Ga 32: 0.41 -2.02 2.20; O 135: 2.12 -1.45 1.68; O 78: -0.42 -0.57 2.99; O 158: 3.04 0.92 -0.28; O 130: 2.27 -1.57 -1.75; O 115: -0.16 -0.26 -3.34; O 151: 1.45 2.17 2.12; Zn 55: 0.99 0.71 3.24; Zn 64: -1.36 -3.19 -0.59; In 12: -0.02 2.03 -2.97; Zn 48: 1.80 -0.34 -3.19; O 82: -3.65 -0.91 0.19; O 91: 1.36 3.40 -0.89; O 152: 2.12 1.59 -2.97", "about_this_form": ["The film doesn't go back once this defect is undone, so its changes include a lasting rearrangement."], "atoms": [{"line": "O 1s of atom 79", "is": "the most changed O within 4 Å", "neighbours_(and_how_many_O_each_metal_has)": "In at 2.09 Å (5 O), In at 2.10 Å (5 O), In at 2.14 Å (5 O)", "from_the_defect_Å": 2.63, "in_the_perfect_film": "In at 2.07 Å (5 O), In at 2.14 Å (6 O), In at 2.17 Å (6 O)", "moved_from_there_Å": 0.24, "initial-state_shift_in_r²SCAN_eV": 0.34, "of_which_the_change_from_the_perfect_film_eV": 0.58, "shift_with_the_hole_eV": {"r²SCAN": -0.05, "LAK": -0.04, "HSE06": -0.02}}, {"line": "Zn 2p of atom 51", "is": "the most changed metal within 4 Å", "neighbours": "O at 1.88, 1.89 and 1.94 Å; nearest metal Zn at 2.84 Å", "from_the_defect_Å": 2.19, "in_the_perfect_film": "O at 1.90, 1.96, 1.99 and 2.01 Å; nearest metal Zn at 3.03 Å", "moved_from_there_Å": 0.25, "initial-state_shift_in_r²SCAN_eV": 0.91, "of_which_the_change_from_the_perfect_film_eV": 1.03, "shift_with_the_hole_eV": {"r²SCAN": 0.81, "LAK": 0.82, "HSE06": 0.9}}], "other_atoms_within_4_Å": {"columns": "the atom (and its neighbours), its distance from the defect in Å, its initial-state shift in r²SCAN, and the change in that from the perfect film, in eV", "rows": ["O 157 (InGaZn) 2.11 0.36 0.58", "In 5 (5 O, was 6 O) 2.37 0.28 0.40", "In 19 (5 O, was 6 O) 2.43 -0.01 0.27", "O 110 (In3Zn) 2.73 0.02 0.19", "Ga 32 (4 O) 3.01 0.39 0.20", "O 135 (Ga2Zn) 3.07 0.92 0.24", "O 78 (In2GaZn) 3.08 0.35 0.11", "O 158 (InZn2) 3.19 -0.32 0.38", "O 130 (Zn4) 3.27 0.25 0.11", "O 115 (InZn3) 3.36 -0.16 -0.43", "O 151 (In3Zn) 3.36 0.33 0.03", "Zn 55 (4 O) 3.46 0.27 -0.08", "Zn 64 (4 O) 3.52 -0.22 -0.15", "In 12 (5 O, was 6 O) 3.60 0.19 0.06", "Zn 48 (4 O) 3.67 -0.28 -0.15", "O 82 (In2Ga) 3.76 -0.31 0.25", "O 91 (In3, was In4) 3.77 -0.57 -0.21", "O 152 (In2Zn2) 3.98 0.06 0.17"]}, "initial-state_shifts_in_r²SCAN_of_the_cell's_95_O": {"mean_change_from_the_perfect_film_of_the_12_within_4_Å_eV": 0.17, "greatest_eV": {"here": 1.05, "at_the_same_sites_in_the_perfect_film": 0.99}, "number_over_+0.8_eV": {"here": 3, "at_the_same_sites_in_the_perfect_film": 1}}, "rough_addition_to_the_shifts_beside_the_defect_if_it_were_alone,_with_no_background_or_free_carriers,_as_a_point_charge_in_the_film's_calculated_static_permittivity_eV": 0.4, "mean_seconds_for_one_hole_on_16_vCPUs,_with_the_last_two_starting_from_r²SCAN's_orbitals": {"the start in PBEsol": 307, "r²SCAN": 408, "LAK": 460, "HSE06": 3084}, "run_times": ["r²SCAN ground state, with core levels and field gradients, in VASP, 2 runs (167 to 168 atoms): 492 to 968 s each on 16 vCPUs (AMD EPYC, Intel Xeon).", "single points with a core hole in r²SCAN, then LAK, then HSE06, in VASP, 2 runs (167 atoms): 3,897 to 4,625 s each on 16 vCPUs (AMD EPYC).", "LAK ground state, with core levels and field gradients, in VASP (167 atoms): 643 s on 16 vCPUs (Intel Xeon).", "HSE06 ground state, with core levels and field gradients, in VASP (167 atoms): 2,711 s on 16 vCPUs (Intel Xeon)."]}